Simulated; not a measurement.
{"formula": "SrBiBS4", "space_group": "C2/m", "property": "phonon spectrum", "method": {"name": "harmonic phonons by finite displacements in r²SCAN+rVV10", "program": "Our DFT code for the forces and phonopy 4.13 for the interpolation, with our own scripts for the force constants and sums", "known_error": "In our tests of r²SCAN, 11 of 136 crystals with a measured structure had an imaginary mode, and in 7 crystals whose lowest mode was at 20i to 73i cm⁻¹, VASP's lay within 9 cm⁻¹ of it."}, "notes": ["The force constants are from frozen waves at 6 distinct wavevectors, on a superlattice that is at least 12 Å across.", "The LO–TO splitting is from Born charges and ε∞ found by perturbation theory in our DFT code with r²SCAN.", "The optical frequencies at Γ are without the shift of the longitudinal modes.", "The zone's boundary is listed only where a wave doubles the cell.", "The dispersion's lines are in the reciprocal axes of the conventional cell, and run from Γ up to the wave that doubles the primitive cell. A point with * is interpolated, which is least sure for the lowest branches, and can make a real mode imaginary. At ζ = 0 the longitudinal modes have their shift for that direction.", "A negative frequency is an imaginary one.", "Wavevectors q are in the reciprocal axes of the conventional cell.", "The vibrations are calculated without spin–orbit coupling, which can shift them with such heavy atoms.", "The remaining notes are on the crystal's structure and ground state.", "Without spin–orbit coupling, the gap in r²SCAN+rVV10 of a compound of Pb, Bi or Po can be far wider than the real one, as it is in PbTe and Bi₂Te₃.", "With spin–orbit coupling a gap in r²SCAN+rVV10 is usually too narrow, so it needn't be nearer the real one than the gap without."], "caution": "Some of these results are doubtful; see the notes after them.", "values": {"has_imaginary_modes": true, "most_imaginary_frequency_cm-1": -39, "most_imaginary_at": "q = (1, 0, 1/2)", "highest_frequency_cm-1": 918, "optical_frequencies_at_gamma_cm-1": [-20, 24, 51, 56, 67, 69, 71, 73, 89, 108, 110, 120, 127, 132, 137, 138, 143, 148, 162, 169, 174, 183, 190, 198, 200, 267, 269, 296, 297, 320, 328, 428, 440, 479, 489, 889, 890, 904, 906], "highest_longitudinal_frequency_at_gamma_cm-1": 914, "frequencies_at_zone_boundary_cm-1": {"q = (1, 0, 1/2)": [-39, -17, 16, 39, 50, 62, 65, 68, 70, 71, 75, 79, 94, 123, 127, 128, 136, 138, 140, 146, 161, 162, 167, 170, 184, 185, 205, 206, 264, 271, 297, 302, 320, 328, 428, 440, 479, 488, 887, 894, 900, 918], "q = (1, 0, 0)": [-28, 16, 35, 39, 40, 41, 62, 70, 73, 73, 81, 88, 92, 106, 118, 123, 130, 137, 153, 154, 158, 171, 172, 179, 184, 191, 191, 206, 259, 275, 297, 302, 327, 327, 428, 439, 479, 489, 885, 895, 907, 907], "q = (0, 0, 1/2)": [-11, 3, 26, 44, 46, 48, 62, 62, 68, 70, 78, 86, 106, 108, 123, 125, 130, 135, 144, 157, 159, 164, 172, 173, 186, 189, 191, 202, 262, 273, 299, 316, 322, 328, 427, 440, 479, 489, 888, 892, 902, 913], "q = (1/2, 1/2, 0)": [44, 46, 50, 59, 60, 67, 72, 73, 76, 82, 89, 96, 106, 108, 120, 127, 129, 136, 144, 148, 155, 158, 172, 188, 192, 196, 228, 236, 292, 292, 294, 300, 317, 318, 420, 431, 462, 474, 896, 900, 901, 912], "q = (1/2, 1/2, 1/2)": [47, 54, 59, 60, 60, 66, 70, 72, 83, 84, 92, 93, 100, 108, 117, 125, 130, 135, 142, 151, 153, 167, 170, 175, 193, 195, 229, 236, 289, 294, 297, 302, 316, 317, 419, 432, 463, 473, 894, 898, 902, 910]}, "dispersion_cm-1": {"(ζ, 0, 0)": {"ζ = 0": [-20, 0, 0, 0, 24, 51, 56, 67, 69, 71, 73, 89, 107, 115, 120, 127, 132, 137, 138, 148, 162, 169, 174, 179, 190, 195, 198, 200, 267, 269, 297, 299, 325, 328, 429, 440, 479, 489, 889, 890, 904, 908], "ζ = 1/2*": [-25, 13, 26, 28, 34, 48, 60, 62, 72, 73, 77, 88, 98, 109, 123, 127, 129, 137, 144, 152, 160, 171, 173, 179, 187, 192, 195, 204, 261, 273, 297, 301, 325, 328, 428, 439, 479, 489, 886, 893, 905, 908], "ζ = 1": [-28, 16, 35, 39, 40, 41, 62, 70, 73, 73, 81, 88, 92, 106, 118, 123, 130, 137, 153, 154, 158, 171, 172, 179, 184, 191, 191, 206, 259, 275, 297, 302, 327, 327, 428, 439, 479, 489, 885, 895, 907, 907]}, "(0, ζ, 0)": {"ζ = 0": [-20, 0, 0, 0, 51, 53, 56, 67, 69, 71, 89, 107, 110, 120, 127, 130, 132, 138, 143, 148, 151, 164, 169, 174, 183, 198, 200, 214, 269, 281, 296, 297, 320, 328, 428, 440, 479, 489, 890, 904, 906, 913], "ζ = 1/2*": [42, 45, 49, 57, 64, 67, 69, 72, 78, 85, 86, 105, 106, 110, 116, 128, 130, 131, 145, 148, 152, 163, 172, 186, 192, 196, 228, 236, 292, 293, 294, 301, 316, 318, 420, 431, 462, 474, 896, 900, 901, 912], "ζ = 1": [-28, 16, 35, 39, 40, 41, 62, 70, 73, 73, 81, 88, 92, 106, 118, 123, 130, 137, 153, 154, 158, 171, 172, 179, 184, 191, 191, 206, 259, 275, 297, 302, 327, 327, 428, 439, 479, 489, 885, 895, 907, 907]}, "(0, 0, ζ)": {"ζ = 0": [-20, 0, 0, 0, 24, 51, 56, 67, 69, 71, 73, 89, 107, 114, 127, 132, 136, 137, 141, 148, 160, 162, 169, 174, 187, 190, 198, 200, 267, 269, 297, 317, 321, 328, 429, 440, 479, 489, 889, 890, 904, 911], "ζ = 1/4*": [-18, 11, 24, 25, 35, 49, 54, 67, 69, 70, 76, 88, 107, 112, 126, 128, 130, 137, 144, 153, 159, 162, 172, 173, 186, 190, 195, 201, 264, 271, 298, 316, 321, 328, 428, 440, 479, 489, 888, 891, 903, 912], "ζ = 1/2": [-11, 3, 26, 44, 46, 48, 62, 62, 68, 70, 78, 86, 106, 108, 123, 125, 130, 135, 144, 157, 159, 164, 172, 173, 186, 189, 191, 202, 262, 273, 299, 316, 322, 328, 427, 440, 479, 489, 888, 892, 902, 913]}}, "density_of_states": {"bin_width_cm-1": 50, "percent_of_modes": [7, 21, 18, 16, 4, 7, 7, 0, 5, 5, 0, 0, 0, 0, 0, 0, 0, 5, 5], "percent_imaginary": 0.6}, "mean_frequency_cm-1": null, "zero_point_energy_meV_per_atom": null, "vibrational_entropy_J_per_K_mol_atoms": null, "isochoric_heat_capacity_J_per_K_mol_atoms": null}, "structure": {"cell": {"a": 14.269, "b": 6.168, "c": 7.489, "beta": 102.11}, "sites": [["Sr", "4i", 0.1836, 0, 0.1862], ["Bi", "4i", 0.4605, 0, 0.2421], ["B", "4i", 0.1058, 0, 0.6533], ["S", "4i", 0.0343, 0, 0.8241], ["S", "4i", 0.3383, 0, 0.9432], ["S", "8j", 0.1411, 0.2518, 0.5661]], "relaxed_in": "r²SCAN+rVV10", "starting_structure": "a calculated one, made by putting other elements into a structure from the Materials Project or the Crystallography Open Database and relaxing it with the learned potential PET-OMat"}, "ground_state": {"method": "r²SCAN+rVV10", "program": "our DFT code", "energy_above_hull_meV_per_atom": 19, "magnetic_order": "none"}, "notes_on_the_results": {"notes": ["There are imaginary modes at 4 of the 6 wavevectors that were calculated. The lowest calculated mode is 39i cm⁻¹ at q = (1, 0, 1/2). It has 63% of its kinetic energy on S, 24% on Sr and 10% on Bi, and moves the atoms mostly along b. S moves furthest. So the crystal would distort at 0 K, unless zero-point motion prevents it. Heat can make such a structure stable, which harmonic phonons can't show.", "The sums over the modes don't count as values, since they need every mode to be real. With every imaginary mode, which is 0.6% of all, taken as a real one of the same size, the sums over the zone give a mean frequency of 249 cm⁻¹, a zero-point energy of 46.3 meV per atom, and at 298 K an entropy of 32.6 and a heat capacity of 21.3 J/(K·mol of atoms). The lowest gap in the spectrum runs from 237 to 259 cm⁻¹."]}, "run_times": {"this_property": ["Our DFT code, r²SCAN+rVV10 single point, 108 runs: from 9 s (14 atoms, 120 k-points) to 35 s (28 atoms, 60 k-points) on 16 vCPUs (AMD EPYC), summing to 43 min.", "Our DFT code, r²SCAN DFPT permittivity and Born charges with their ground state (14 atoms, 50 k-points, further k-points of its own for the field's response): 57 s on 16 vCPUs (AMD EPYC).", "phonopy, phonon spectrum and thermal properties from given force constants (14 atoms): 11 s on 4 vCPUs (Intel Xeon).", "phonopy, phonon density of states from given force constants (14 atoms): 5 s on 4 vCPUs (Intel Xeon).", "phonopy, phonon dispersion from given force constants (14 atoms): 1 s on 4 vCPUs (Intel Xeon).", "Together these used 12 vCPU-hours."]}}